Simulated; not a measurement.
{"formula": "Ag3ScCl6", "space_group": "R-3", "property": "Bader charges", "method": {"name": "r²SCAN, with Bader's analysis of the density", "program": "our DFT code", "known_error": "In our tests on over 100 crystals, our DFT code's and VASP's mean charges of an element differed by 0.01 e in the median, and by about 0.3 e at most, in perchlorates, where our DFT code's match a calculation with all the electrons."}, "notes": ["A Bader charge is not an oxidation state: in a salt it's usually smaller, and in an alloy it also counts how the atoms share the space.", "Our own script averages the atoms' charges, and gives any maximum of the density on a bond between two like atoms of a non-metal or metalloid to those atoms.", "The remaining notes are on the crystal's structure and ground state.", "r²SCAN puts Cu's and Ag's filled d levels too high, so such a compound's gap is typically 1 to 2 eV too narrow, and can close."], "values": {"mean_charges_e": {"Ag": 0.65, "Sc": 2.01, "Cl": -0.66}, "mean_basin_volumes_Å3": {"Ag": 20.4, "Sc": 9.7, "Cl": 27.6}}, "structure": {"cell": {"a": 6.806, "c": 17.672}, "sites": [["Ag", "3a", 0, 0, 0], ["Ag", "6c", 0, 0, 0.2929], ["Sc", "3b", 0, 0, 0.5], ["Cl", "18f", 0.0212, 0.3091, 0.5821]], "relaxed_in": "r²SCAN", "starting_structure": "a calculated one, made by putting other elements into a structure from the Materials Project or the Crystallography Open Database and relaxing it with the learned potential PET-OMat"}, "ground_state": {"method": "r²SCAN", "program": "our DFT code", "energy_above_hull_meV_per_atom": 14, "magnetic_order": "none"}, "run_times": {"this_property": ["Our DFT code, r²SCAN single point with Bader charges (10 atoms, 196 k-points): 18 s on 4 vCPUs (Intel Xeon)."]}}